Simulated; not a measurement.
{"formula": "Y3ZnGa3Ge2", "space_group": "P-62m", "property": "plasma frequency and Fermi velocity", "method": {"name": "r²SCAN", "program": "The DFT code and BoltzTraP2 26.3.1", "known_error": "In our tests on 28 metals, its plasma frequencies missed the measured ones by 13% in the median and were mostly too high, most of all in the magnets Fe and FeSn, at 1.7 and 2.6 times the measured."}, "notes": ["BoltzTraP2 interpolated the bands from 126 irreducible k-points. The sums over the Fermi surface are at 300 K, without spin–orbit coupling. The plasma frequency is Drude's, unscreened. All electrons are taken to have one mean free path λ, which isn't calculated. Correlations that make electrons heavier are left out."], "structure": {"cell": {"a": 7.097, "c": 4.122}, "sites": [["Y", "3f", 0.3979, 0, 0], ["Zn", "1a", 0, 0, 0], ["Ga", "3g", 0.7561, 0, 0.5], ["Ge", "2d", "1/3", "2/3", 0.5]], "relaxed_in": "r²SCAN", "starting_structure": "a calculated one from the Alexandria database"}, "values": {"plasma_frequency_eV": 2.87, "rms_fermi_velocity_1e5_m_per_s": 4.44, "resistivity_times_mean_free_path_1e-16_ohm_m2": 28.8, "lowest_plasma_frequency_eV": 2.76, "highest_plasma_frequency_eV": 2.93, "resistivity_times_mean_free_path_along_best_axis_1e-16_ohm_m2": 28.3, "resistivity_times_mean_free_path_along_worst_axis_1e-16_ohm_m2": 29.9}, "ground_state": {"method": "r²SCAN", "program": "dft", "energy_above_hull_meV_per_atom": 86, "magnetic_order": "none"}, "notes_on_the_results": {"notes": ["The plasma frequency is 2.93 eV in the ab plane and 2.76 along c, with a root mean square of 2.87. On their own k-mesh, these sums have 0.32 states per eV and atom at the Fermi level.", "The resistivity times λ is 28.3 × 10⁻¹⁶ Ω m² in the ab plane and 29.9 along c, with a harmonic mean of 28.8."]}, "run_times": {"this_property": ["r²SCAN single point with band energies (9 atoms, 360 k-points, bands at 48 k-points): 36 s on 4 vCPUs (AMD EPYC).", "r²SCAN single point with band energies, 2 runs (9 atoms, 360 k-points): 10 s (bands at 126 k-points) and 18 s (bands at 320 k-points) on 16 vCPUs (AMD EPYC).", "BoltzTraP2, band interpolation and Boltzmann transport, 2 runs (9 atoms, 5 bands): 6 s (48 irreducible k-points) and 7 s (126 irreducible k-points) on 4 vCPUs (AMD EPYC).", "Together these used 11 vCPU-minutes."]}}